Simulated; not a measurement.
{"material": "amorphous Hf₀.₆Al₀.₄O₁.₈ on InP", "family": "amorphous insulators on silicon, germanium and other cubic channels", "design": {"channel": "InP", "host": "Hf", "guest": "Al", "share": 0.4, "nitrogen": 0}, "what": "one cell of amorphous Hf₀.₆Al₀.₄O₁.₈", "formula": "Al16Hf24O72", "method": "Quenched from the melt with the learned potential PET-MAD, which also gave the vibrations, and relaxed with its cell in r²SCAN (our DFT code). The gap with vibrations is from one snapshot, so its difference from the gap at rest is noisy. A gap is at Γ. It passes over one filled level for every 20 anions, and up to as many empty ones that are spread over fewer than ten atoms. The optical permittivity is from r²SCAN in VASP.", "check_against_measurements": {"summary": "This method failed its check, against internal photoemission from one group on 12 channels and photoemission from seven groups on silicon. Between channels, a change in the insulator's conduction edge over the channel's valence edge was 0.68 eV off (root mean square), where 0.5 was allowed and predicting no change gives 0.70. A change of insulator was 0.69 eV off for electrons, against 0.64, and 0.87 for holes, against 0.92. Without silica, both were about twice as far off as predicting no change. Against internal photoemission, the conduction edges of insulators other than silica lay 0.5 eV too low on silicon, on average, and 0.5 eV too high on germanium. Barriers for holes were 0.7 eV too high on average, and Al₂O₃'s and HfO₂'s on silicon 0.9 to 2.3 eV too high. Nine of the alloy channels weren't compared, SiGe among them. The channel's gap, which the barrier for electrons subtracts, is unchecked, as are the density, the permittivity and the bonds.", "properties": {}}, "caveats": ["By our own rule, a cell is partly crystallised if its cations' strongest Bragg peak is over half a perfect crystal's. Glassy ones have 0.15 to 0.4 of it, and some lie between.", "The hybrid's gaps of these glasses can miss those of real films by about 2 eV either way. Silica's is 9.9 eV against a measured 8.9 (Afanas'ev and Stesmans, 2000)."], "quench_ps": 14.4, "partly_crystallised": false, "density_g_cm3": 6.676, "optical_permittivity_zz": 3.473, "gap_ev": {"r2scan": 4.869, "hse06": 5.969, "dielectric_dependent_pbe0": 7.09, "dielectric_dependent_pbe0_with_vibrations": 6.767}, "cations": {"Al": {"anions_around": 4.375, "median_bond_angstrom": 1.807}, "Hf": {"anions_around": 6.208, "median_bond_angstrom": 2.097}}, "largest_force_left_ev_angstrom": 0.031, "structure_from_learned_potential": {"lattice_angstrom": [[11.386, 0.0, 0.0], [0.0, 11.386, 0.0], [0.0, 0.0, 11.386]], "sites_fractional": [["Hf", 0.1745, 0.2236, 0.8681], ["Al", 0.9254, 0.383, 0.264], ["O", 0.4744, 0.7899, 0.0786], ["Hf", 0.5963, 0.7125, 0.39], ["O", 0.3038, 0.2983, 0.477], ["O", 0.453, 0.505, 0.6412], ["Hf", 0.9611, 0.0577, 0.8353], ["Hf", 0.667, 0.0001, 0.8987], ["Hf", 0.6506, 0.4411, 0.307], ["O", 0.9221, 0.3889, 0.1115], ["Hf", 0.9268, 0.6954, 0.3113], ["O", 0.1495, 0.5143, 0.465], ["O", 0.1156, 0.0992, 0.7393], ["O", 0.3211, 0.6755, 0.2262], ["O", 0.0574, 0.5547, 0.0173], ["O", 0.4801, 0.8409, 0.3435], ["O", 0.6962, 0.2425, 0.0915], ["O", 0.1851, 0.2779, 0.0366], ["O", 0.0987, 0.6566, 0.2727], ["Hf", 0.7778, 0.3138, 0.5138], ["O", 0.3498, 0.0134, 0.3549], ["O", 0.2693, 0.454, 0.1839], ["O", 0.5119, 0.9683, 0.5942], ["Hf", 0.5687, 0.3731, 0.0486], ["O", 0.9813, 0.9065, 0.9128], ["Hf", 0.024, 0.5587, 0.5818], ["O", 0.1308, 0.0615, 0.9903], ["O", 0.3606, 0.5082, 0.3813], ["O", 0.4302, 0.2538, 0.0482], ["O", 0.8743, 0.6708, 0.9108], ["O", 0.9466, 0.8815, 0.3349], ["Hf", 0.1702, 0.6653, 0.1024], ["Hf", 0.7102, 0.7274, 0.865], ["Al", 0.4284, 0.0935, 0.9947], ["O", 0.9611, 0.6825, 0.4897], ["O", 0.1405, 0.6462, 0.7014], ["Hf", 0.5058, 0.6613, 0.6782], ["Hf", 0.8447, 0.55, 0.0638], ["O", 0.9384, 0.1605, 0.1258], ["Al", 0.3933, 0.1256, 0.261], ["Al", 0.6561, 0.9032, 0.6043], ["Hf", 0.8084, 0.4712, 0.7548], ["O", 0.6796, 0.8802, 0.7566], ["O", 0.3742, 0.7197, 0.5054], ["O", 0.2607, 0.8388, 0.0623], ["O", 0.8039, 0.1081, 0.9082], ["Al", 0.5497, 0.6537, 0.0876], ["O", 0.4552, 0.962, 0.8769], ["O", 0.6353, 0.5502, 0.4415], ["Hf", 0.4496, 0.3755, 0.5274], ["Al", 0.3084, 0.3212, 0.1143], ["O", 0.0601, 0.3196, 0.3031], ["O", 0.4705, 0.2554, 0.6622], ["O", 0.7489, 0.7707, 0.3391], ["Al", 0.6472, 0.1136, 0.1741], ["Al", 0.8986, 0.0309, 0.5475], ["O", 0.8786, 0.5317, 0.277], ["Al", 0.1327, 0.9033, 0.977], ["Hf", 0.1301, 0.539, 0.857], ["O", 0.6817, 0.6387, 0.0144], ["Al", 0.4105, 0.5273, 0.2219], ["O", 0.5378, 0.1556, 0.2681], ["O", 0.9807, 0.5098, 0.7558], ["O", 0.8988, 0.9959, 0.6928], ["O", 0.7413, 0.0156, 0.2397], ["O", 0.2018, 0.8714, 0.5958], ["O", 0.4625, 0.526, 0.0629], ["O", 0.2212, 0.8387, 0.3656], ["O", 0.9929, 0.2333, 0.8852], ["O", 0.6041, 0.3267, 0.4597], ["Hf", 0.3785, 0.796, 0.9161], ["Al", 0.0894, 0.9357, 0.3625], ["O", 0.2573, 0.6424, 0.9375], ["O", 0.88, 0.4479, 0.571], ["O", 0.058, 0.7928, 0.0642], ["O", 0.7971, 0.3338, 0.3375], ["O", 0.0516, 0.0153, 0.497], ["Hf", 0.8566, 0.2603, 0.0092], ["O", 0.5288, 0.704, 0.8561], ["Al", 0.5929, 0.278, 0.7596], ["Al", 0.1581, 0.021, 0.6137], ["O", 0.8152, 0.4237, 0.9214], ["Al", 0.9079, 0.7987, 0.0065], ["O", 0.3415, 0.1483, 0.8635], ["Al", 0.7928, 0.9214, 0.3408], ["O", 0.579, 0.0584, 0.0381], ["O", 0.3666, 0.7545, 0.7328], ["O", 0.8644, 0.1743, 0.5223], ["O", 0.768, 0.9506, 0.4989], ["Hf", 0.3675, 0.9066, 0.4914], ["O", 0.1979, 0.3873, 0.8175], ["O", 0.7611, 0.8668, 0.9721], ["Hf", 0.1045, 0.1522, 0.1474], ["O", 0.7001, 0.4653, 0.138], ["O", 0.8721, 0.7126, 0.1377], ["O", 0.368, 0.0351, 0.1289], ["O", 0.3079, 0.0587, 0.5962], ["Hf", 0.2499, 0.6569, 0.3933], ["O", 0.5793, 0.3665, 0.8793], ["O", 0.2784, 0.2325, 0.2425], ["Al", 0.2161, 0.7795, 0.7156], ["O", 0.1311, 0.0183, 0.2444], ["O", 0.6975, 0.6035, 0.7321], ["Hf", 0.4327, 0.0831, 0.7202], ["O", 0.5507, 0.6185, 0.2431], ["O", 0.719, 0.3308, 0.6879], ["O", 0.6064, 0.7601, 0.5648], ["Hf", 0.2187, 0.378, 0.3529], ["O", 0.4992, 0.3915, 0.2366], ["O", 0.2118, 0.8626, 0.8465], ["Hf", 0.3596, 0.8729, 0.2116], ["O", 0.5995, 0.1242, 0.7823]]}, "structure_after_r2scan": {"lattice_angstrom": [[11.2, 0.259, 0.05], [0.259, 11.656, 0.045], [0.05, 0.045, 11.186]], "sites_fractional": [["Hf", 0.176, 0.2427, 0.8501], ["Al", 0.9243, 0.3937, 0.2791], ["O", 0.4702, 0.7883, 0.0706], ["Hf", 0.5796, 0.7169, 0.391], ["O", 0.3171, 0.3055, 0.4755], ["O", 0.4496, 0.5029, 0.6541], ["Hf", 0.9815, 0.0605, 0.839], ["Hf", 0.6803, 0.0049, 0.9004], ["Hf", 0.6599, 0.4513, 0.3156], ["O", 0.9285, 0.3906, 0.1243], ["Hf", 0.9167, 0.6911, 0.3169], ["O", 0.1617, 0.5263, 0.4805], ["O", 0.1232, 0.1252, 0.7294], ["O", 0.3193, 0.6698, 0.224], ["O", 0.0531, 0.5498, 0.0253], ["O", 0.4717, 0.8482, 0.3322], ["O", 0.7017, 0.2377, 0.0965], ["O", 0.1868, 0.2682, 0.0283], ["O", 0.0942, 0.65, 0.2818], ["Hf", 0.7885, 0.3002, 0.5188], ["O", 0.3333, 0.0184, 0.3558], ["O", 0.2707, 0.4525, 0.1827], ["O", 0.5132, 0.9701, 0.589], ["Hf", 0.5716, 0.3735, 0.0536], ["O", 0.9683, 0.9109, 0.9232], ["Hf", 0.0166, 0.5537, 0.5837], ["O", 0.127, 0.0499, 0.97], ["O", 0.3629, 0.511, 0.381], ["O", 0.4318, 0.2585, 0.054], ["O", 0.8827, 0.675, 0.9087], ["O", 0.9462, 0.8709, 0.3299], ["Hf", 0.1706, 0.6552, 0.1035], ["Hf", 0.7154, 0.7312, 0.8556], ["Al", 0.4275, 0.1024, 0.9904], ["O", 0.9408, 0.6754, 0.4974], ["O", 0.1236, 0.6528, 0.7003], ["Hf", 0.5061, 0.6567, 0.6684], ["Hf", 0.846, 0.5482, 0.0594], ["O", 0.9636, 0.1656, 0.1372], ["Al", 0.3847, 0.1281, 0.2658], ["Al", 0.6585, 0.9012, 0.6025], ["Hf", 0.8016, 0.4603, 0.7538], ["O", 0.7009, 0.8913, 0.7535], ["O", 0.3946, 0.7187, 0.4983], ["O", 0.258, 0.8417, 0.0537], ["O", 0.8159, 0.107, 0.9064], ["Al", 0.5497, 0.6546, 0.083], ["O", 0.4444, 0.9683, 0.8722], ["O", 0.5973, 0.5525, 0.4555], ["Hf", 0.4581, 0.3916, 0.5239], ["Al", 0.2999, 0.32, 0.1131], ["O", 0.0521, 0.3554, 0.3541], ["O", 0.4717, 0.2574, 0.6561], ["O", 0.7384, 0.7753, 0.3429], ["Al", 0.6449, 0.1145, 0.1763], ["Al", 0.9106, 0.0165, 0.5482], ["O", 0.8512, 0.5335, 0.2969], ["Al", 0.1236, 0.8919, 0.9757], ["Hf", 0.1191, 0.5498, 0.8563], ["O", 0.6826, 0.6355, 0.0032], ["Al", 0.4138, 0.5269, 0.2203], ["O", 0.5306, 0.1514, 0.273], ["O", 0.971, 0.5098, 0.7571], ["O", 0.9822, 0.9744, 0.6808], ["O", 0.7451, 0.017, 0.2405], ["O", 0.1995, 0.8678, 0.5871], ["O", 0.4656, 0.5293, 0.062], ["O", 0.224, 0.8334, 0.3622], ["O", 0.9952, 0.2347, 0.8883], ["O", 0.6168, 0.3329, 0.4639], ["Hf", 0.3795, 0.809, 0.9058], ["Al", 0.0886, 0.9269, 0.3497], ["O", 0.2469, 0.6417, 0.9368], ["O", 0.8808, 0.4352, 0.5728], ["O", 0.0555, 0.7833, 0.0657], ["O", 0.8014, 0.3265, 0.3399], ["O", 0.0557, 0.0188, 0.4725], ["Hf", 0.8672, 0.2632, 0.0223], ["O", 0.5345, 0.7213, 0.8417], ["Al", 0.5899, 0.2736, 0.7601], ["Al", 0.1395, 0.0147, 0.6166], ["O", 0.8216, 0.4198, 0.9253], ["Al", 0.9023, 0.7958, 0.0114], ["O", 0.3447, 0.1633, 0.8593], ["Al", 0.79, 0.9174, 0.3419], ["O", 0.5783, 0.0621, 0.037], ["O", 0.3582, 0.745, 0.7279], ["O", 0.861, 0.156, 0.5595], ["O", 0.778, 0.9462, 0.504], ["Hf", 0.3628, 0.9102, 0.4918], ["O", 0.1941, 0.4029, 0.8084], ["O", 0.7513, 0.8601, 0.9785], ["Hf", 0.13, 0.1281, 0.13], ["O", 0.7036, 0.4616, 0.1355], ["O", 0.867, 0.7044, 0.1401], ["O", 0.3527, 0.049, 0.1237], ["O", 0.2985, 0.0487, 0.5993], ["Hf", 0.2529, 0.6577, 0.3972], ["O", 0.5821, 0.3618, 0.8811], ["O", 0.2625, 0.2328, 0.2433], ["Al", 0.2055, 0.7765, 0.7101], ["O", 0.1454, 0.9809, 0.2167], ["O", 0.6982, 0.5988, 0.7311], ["Hf", 0.4303, 0.0911, 0.7101], ["O", 0.5573, 0.6198, 0.2412], ["O", 0.7179, 0.3239, 0.6895], ["O", 0.6142, 0.7632, 0.5667], ["Hf", 0.22, 0.3874, 0.3604], ["O", 0.5104, 0.3965, 0.2433], ["O", 0.1991, 0.8612, 0.8382], ["Hf", 0.3394, 0.8831, 0.2077], ["O", 0.598, 0.1226, 0.784]]}, "run_times": ["r²SCAN and HSE06 on the channel's crystal in our DFT code (8 atoms): 28 s on 16 vCPUs (AMD EPYC).", "melt, quench and vibrations of the glass with PET-MAD, 6 runs (112 atoms): 1,629 to 2,533 s each on 4 vCPUs (AMD EPYC).", "r²SCAN relaxation of the glass in our DFT code, 6 runs (112 atoms): 223 to 724 s each on 16 vCPUs (AMD EPYC, Intel Xeon).", "levels of the glass in our DFT code, once with HSE06 and twice with dielectric-dependent PBE0, 6 runs (112 atoms): 414 to 774 s each on 16 vCPUs (AMD EPYC, Intel Xeon).", "melt and quench of the insulator on the channel with PET-MAD, 10 runs (254 atoms): 1,169 to 1,698 s each on 16 vCPUs (AMD EPYC).", "r²SCAN relaxation of the stack in our DFT code, 10 runs (254 atoms): 246 to 497 s each on 16 vCPUs (AMD EPYC, Intel Xeon)."]}